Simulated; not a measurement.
{"material": "HfO2 with Si on 12.5% of the cation sites, with the dopants filling adjacent cation planes in turn, normal to the polar phase's b axis, stress-free", "wanted": "its permittivity, stiffness and piezoelectric constants", "series": ["HfO2 with 4 Si on cation sites, in a cell of 32 formula units, stress-free: the dopants' arrangement changes", "HfO2 with n Si on cation sites, in a cell of 32 formula units, with the dopants filling adjacent cation planes in turn, normal to the polar phase's b axis, stress-free: the number n changes", "HfO2 with 4 X on cation sites, in a cell of 32 formula units, with the dopants filling adjacent cation planes in turn, normal to the polar phase's b axis, stress-free: the element X changes"], "method": "Plane-wave PAW DFT in our DFT code, at 0 K, in a neutral periodic cell of 32 formula units, Hf28Si4O64, with a smooth cutoff centred at 570 eV (510 in HSE06). Structures were searched with the learned potential PET-MAD, and relaxed on the forces of r²SCAN+rVV10. The search for the tetragonal phase leans against forms in which Hf and Zr lose their eighth bond, so such a form can lie lower. The cell's edges are relaxed and its angles held, but for the monoclinic one. Values in r²SCAN, PBEsol, LDA and HSE06 are each relaxed again in that functional, on its own lattice. Gaps are between the last filled and the first empty level on four k-points that include Γ, after a search for lower electronic states. Optical permittivities and Born charges are by perturbation theory, on k-points that our DFT code refines. The ions' harmonic response, the stiffness and the Berry phases are by finite differences on the k-point (¼, ¼, ¼), and in HSE06 on those four points.", "definitions": "Permittivities are relative and at fixed strain, stiffnesses are at fixed field, and piezoelectric constants are the proper ones. All are those of one domain, with no part from moving walls, hopping defects or a change of phase. Axes 1, 2 and 3 are x, y and z, which lie along or near each cell's a, b and c. In the polar phase a is the long axis, and c points along the polarisation as counted from the fluorite structure. The tetragonal phase has a cell like the fluorite's, and its fourfold axis is that of its largest shift, which is usually a. d33f is along c, with the plane across it clamped. A mean is a third of the trace. The effective polar frequency is that at which one vibration with all the Born charges' strength would give the ions' part of the permittivity. The shifts are means along axis 3, for a field or a strain along it, and linearity is tested only there. Coordinations are Hoppe's effective ones.", "known_errors": ["Mean errors of r²SCAN+rVV10 against measurements at room temperature, with marks that were set beforehand: monoclinic and polar fluorites' static permittivity, 17% on 4 values (mark 25%); bulk yttria-stabilised zirconia's static permittivity, 21% on 4 values (mark 20%) and 44% on 1 change with doping, which misses; doped tetragonal and cubic films' static permittivity, 41% on 6 values (mark 25%), which misses; yttria-stabilised zirconia's optical permittivity, 9% on 1 value (mark 10%).", "For HfO2 and its alloys alone, the sizes were off by these amounts: static permittivity −31 to +145% (8 values).", "For ZrO2 and its alloys alone, the sizes were off by these amounts: static permittivity −11 to +27% (6 values); optical permittivity +9% (1 value).", "Laboratories differ by up to about half on these permittivities. Stiffnesses, piezoelectric constants, strained films and uncompensated vacancies weren't checked against measurements.", "Against denser k-meshes, in one or two doped cells, the semilocal permittivities, stiffnesses and e33 moved by 0.2% at most, and the shears' e by under 2%, but the one k-point splits tetragonal HfO2's two equal principal values by up to 6%.", "In 16 polar cells VASP, along our DFT code's patterns of shifts, differed on average by 2.9% in the ions' part of ε33, 3.7% in e33 and 0.6% in C33.", "In 3 doped hafnias, the standard deviation between two or three quasi-random arrangements was 0 to 2% in the monoclinic phase's mean static permittivity, 1 to 5% in the polar one's, 18 to 39% in the tetragonal one's and 7 to 43% in e33.", "In 5 doped zirconias, the standard deviation between two or three quasi-random arrangements was 0 to 1% in the monoclinic phase's mean static permittivity, 1 to 10% in the polar one's, 2 to 7% in the tetragonal one's and 3 to 32% in e33."], "doubts": ["Some of these results are doubtful; see the notes after them."], "phases": {"polar orthorhombic (Pca2₁)": {"not_found": "It relaxed to a structure nearer to the tetragonal phase. It ended 0.25 Å rms from the pure tetragonal phase, with 0 atoms over 0.7 Å from its sites, and 12% of the way to the monoclinic phase."}, "tetragonal (P4₂/nmc)": {"mean_static_permittivity": {"r²SCAN+rVV10": 30.1, "r²SCAN": 34.8, "PBEsol": 31.2, "LDA": 28.7, "HSE06": 29.9}, "static_permittivity's_principal_values": {"r²SCAN+rVV10": [22.3, 32.1, 35.9], "r²SCAN": [22.5, 38.9, 43.1], "PBEsol": [25.0, 31.6, 37.0], "LDA": [25.9, 26.6, 33.5], "HSE06": [23.4, 31.5, 35.0]}, "mean_optical_permittivity": {"r²SCAN+rVV10": 4.62, "r²SCAN": 4.59, "PBEsol": 5.02, "LDA": 5.03, "HSE06": 4.34}, "Hill_bulk_and_shear_moduli_GPa": {"r²SCAN+rVV10": [221, 67]}, "gap_eV": {"r²SCAN+rVV10": 4.8, "r²SCAN": 4.87, "PBEsol": 4.16, "LDA": 4.14, "HSE06": 5.98}, "lattice_constants_A": {"r²SCAN+rVV10": [5.118, 4.963, 5.041], "r²SCAN": [5.151, 4.974, 5.043], "PBEsol": [5.052, 4.962, 5.096], "LDA": [5.03, 4.922, 5.024], "HSE06": [5.124, 4.975, 5.053]}, "share_of_Hf_and_Zr_with_eight_bonds_of_those_that_vacancies_allow": {"r²SCAN+rVV10": 1.0, "r²SCAN": 1.0, "PBEsol": 1.0, "LDA": 1.0, "HSE06": 1.0}, "what_explains_them_in_r²SCAN+rVV10": {"volume_per_cation_site_A3": 32.01, "density_g_per_cm3": 9.944, "by_element": {"Si": {"coordination": 4.0, "bond_A": 1.666, "bader_charge_e": 3.31, "mean_born_charge_e": 3.9, "shift_against_O_pm_per_MV_per_cm": 0.45}, "Hf": {"coordination": 6.8, "bond_A": 2.142, "bader_charge_e": 2.75, "mean_born_charge_e": 5.23, "shift_against_O_pm_per_MV_per_cm": 1.12}, "O": {"coordination": 2.8, "bond_A": 2.016, "bader_charge_e": -1.41, "mean_born_charge_e": -2.53}}, "anions'_mean_tetragonal_shift_along_a_b_c_A": [0.27, 0.0, 0.18], "effective_polar_frequency_per_cm": 251, "ions'_part_of_the_permittivity_33": {"linear": 27.4, "between fields of ±1 MV/cm": 27.5}}}, "monoclinic (P2₁/c)": {"mean_static_permittivity": {"r²SCAN+rVV10": 17.9, "r²SCAN": 17.9, "PBEsol": 19.7, "LDA": 18.1, "HSE06": 17.3}, "static_permittivity's_principal_values": {"r²SCAN+rVV10": [14.8, 17.8, 21.2], "r²SCAN": [15.0, 18.0, 20.8], "PBEsol": [16.0, 18.1, 25.2], "LDA": [15.4, 17.3, 21.6], "HSE06": [14.7, 17.3, 19.8]}, "mean_optical_permittivity": {"r²SCAN+rVV10": 4.43, "r²SCAN": 4.41, "PBEsol": 4.8, "LDA": 4.82, "HSE06": 4.16}, "Hill_bulk_and_shear_moduli_GPa": {"r²SCAN+rVV10": [214, 94]}, "gap_eV": {"r²SCAN+rVV10": 4.56, "r²SCAN": 4.56, "PBEsol": 3.97, "LDA": 3.95, "HSE06": 5.73}, "lattice_constants_A": {"r²SCAN+rVV10": [5.334, 4.996, 5.065], "r²SCAN": [5.35, 5.01, 5.08], "PBEsol": [5.314, 5.01, 5.076], "LDA": [5.258, 4.973, 5.035], "HSE06": [5.347, 5.018, 5.081]}, "what_explains_them_in_r²SCAN+rVV10": {"angles_deg": [90.0, 90.0, 98.2], "volume_per_cation_site_A3": 33.4, "density_g_per_cm3": 9.531, "by_element": {"Si": {"coordination": 4.4, "bond_A": 1.717, "bader_charge_e": 3.31, "mean_born_charge_e": 4.19, "shift_against_O_pm_per_MV_per_cm": 0.47}, "Hf": {"coordination": 6.5, "bond_A": 2.113, "bader_charge_e": 2.73, "mean_born_charge_e": 5.09, "shift_against_O_pm_per_MV_per_cm": 0.54}, "O": {"coordination": 2.8, "bond_A": 2.017, "bader_charge_e": -1.4, "mean_born_charge_e": -2.49}}, "effective_polar_frequency_per_cm": 341, "ions'_part_of_the_permittivity_33": {"linear": 13.6, "between fields of ±1 MV/cm": 13.6}}}}, "changes": {"from": "HfO2 with Si on 12.5% of the cation sites, stress-free", "the monoclinic phase's mean static permittivity": {"r²SCAN+rVV10": -1.6, "r²SCAN": -2.0, "PBEsol": 0.5, "LDA": 0.2, "HSE06": -2.1, "methods_agree_on_the_sign": "no", "note": "In at least one method the other case's monoclinic cell is far from its pure phase."}}, "r²SCAN+rVV10_structure_of_the_tetragonal_phase": {"cell_A": [[10.235, 0.0, 0.0], [0.0, 9.926, 0.0], [0.0, 0.0, 10.082]], "fractional_positions": {"Si": "0.0004 0.0004 0.0033; 0.0004 0.0003 0.4960; 0.2533 0.0004 0.7496; 0.7474 0.0003 0.7496", "Hf": "0.0004 0.2530 0.2497; 0.0004 0.2320 0.7496; 0.0004 0.5004 0.9900; 0.0004 0.5003 0.5093; 0.0003 0.7477 0.2496; 0.0003 0.7687 0.7496; 0.2470 0.0004 0.2496; 0.2461 0.2460 0.0037; 0.2556 0.2444 0.5066; 0.2452 0.5004 0.2496; 0.2435 0.5004 0.7496; 0.2555 0.7563 0.9927; 0.2461 0.7547 0.4955; 0.5004 0.0004 0.9983; 0.5004 0.0004 0.5010; 0.5003 0.2507 0.2497; 0.5004 0.2563 0.7497; 0.5004 0.5004 0.9997; 0.5004 0.5004 0.4997; 0.5003 0.7501 0.2497; 0.5003 0.7445 0.7496; 0.7537 0.0004 0.2496; 0.7452 0.2444 0.9927; 0.7547 0.2460 0.4955; 0.7555 0.5003 0.2496; 0.7572 0.5004 0.7496; 0.7547 0.7547 0.0037; 0.7452 0.7562 0.5066", "O": "0.1531 0.1521 0.1603; 0.1005 0.0953 0.4055; 0.1707 0.1207 0.6711; 0.0753 0.1188 0.9154; 0.1050 0.3877 0.1154; 0.1472 0.3546 0.3632; 0.1064 0.3649 0.6161; 0.1419 0.3656 0.8635; 0.1471 0.6460 0.1360; 0.1050 0.6129 0.3839; 0.1419 0.6351 0.6358; 0.1063 0.6358 0.8831; 0.1005 0.9054 0.0937; 0.1531 0.8486 0.3389; 0.0753 0.8820 0.5839; 0.1706 0.8800 0.8282; 0.3947 0.1308 0.1116; 0.3541 0.1235 0.3668; 0.4156 0.1490 0.6054; 0.3351 0.0941 0.8601; 0.3539 0.3766 0.1309; 0.3956 0.3704 0.3835; 0.3556 0.3867 0.6304; 0.3921 0.3602 0.8852; 0.3955 0.6303 0.1159; 0.3539 0.6241 0.3685; 0.3920 0.6405 0.6142; 0.3555 0.6140 0.8690; 0.3541 0.8772 0.1326; 0.3947 0.8698 0.3878; 0.3351 0.9066 0.6392; 0.4155 0.8518 0.8939; 0.6467 0.1236 0.1325; 0.6060 0.1308 0.3877; 0.6657 0.0942 0.6392; 0.5852 0.1490 0.8939; 0.6051 0.3704 0.1159; 0.6468 0.3766 0.3685; 0.6088 0.3602 0.6142; 0.6453 0.3868 0.8690; 0.6468 0.6242 0.1309; 0.6051 0.6303 0.3835; 0.6452 0.6140 0.6304; 0.6087 0.6405 0.8851; 0.6060 0.8699 0.1116; 0.6467 0.8772 0.3668; 0.5852 0.8518 0.6054; 0.6656 0.9066 0.8601; 0.9003 0.0954 0.0937; 0.8477 0.1520 0.3390; 0.9255 0.1187 0.5840; 0.8301 0.1207 0.8282; 0.8535 0.3546 0.1361; 0.8957 0.3877 0.3840; 0.8589 0.3656 0.6359; 0.8944 0.3649 0.8832; 0.8956 0.6129 0.1153; 0.8535 0.6461 0.3631; 0.8943 0.6358 0.6161; 0.8588 0.6352 0.8634; 0.8476 0.8486 0.1603; 0.9003 0.9053 0.4056; 0.8301 0.8800 0.6711; 0.9255 0.8820 0.9153"}}, "notes_on_the_results": {"doubts": ["In r²SCAN+rVV10, r²SCAN and HSE06 the monoclinic cell lies 25% of the way from the pure phase to the polar phase, so its permittivity can be far from an undistorted one's."]}, "run_times": ["one phase's search with PET-MAD, and its r²SCAN+rVV10 relaxations in our DFT code, 6 runs (96 atoms): 173 to 796 s each on 8 vCPUs (AMD EPYC).", "r²SCAN+rVV10 relaxations and responses to fields and strains, for 2 phases, in our DFT code (96 atoms): 2,479 s on 16 vCPUs (AMD EPYC).", "the phases relaxed again in r²SCAN, in our DFT code, with steps from PET-MAD (96 atoms): 147 s on 8 vCPUs (AMD EPYC).", "r²SCAN relaxations and responses to fields and strains, for 2 phases, in our DFT code (96 atoms): 943 s on 16 vCPUs (AMD EPYC).", "the phases relaxed again in PBEsol, in our DFT code, with steps from PET-MAD (96 atoms): 177 s on 8 vCPUs (AMD EPYC).", "PBEsol relaxations and responses to fields and strains, for 2 phases, in our DFT code (96 atoms): 1,315 s on 16 vCPUs (AMD EPYC).", "the phases relaxed again in LDA, in our DFT code, with steps from PET-MAD (96 atoms): 251 s on 8 vCPUs (AMD EPYC).", "LDA relaxations and responses to fields and strains, for 2 phases, in our DFT code (96 atoms): 1,448 s on 16 vCPUs (AMD EPYC).", "HSE06 relaxations and responses to fields and strains, for 2 phases, in our DFT code (96 atoms): 213 s on one H200."]}